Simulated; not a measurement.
{"formula": "LaScTeO6", "space_group": "P-31c", "property": "dielectric response", "method": {"name": "r²SCAN perturbation theory, at 0 K", "program": "dft", "known_error": "In our tests against measurements, in r²SCAN, electronic permittivities under 5, in transition metals' compounds, were typically 10% off (4 crystals), and static ones under 20 were 4% off (85, mostly measured at room temperature)."}, "notes": ["The indices and the reflectance, at normal incidence, hold well below the gap and above the vibrations, and the polarisability is by Clausius and Mossotti's relation. A single permittivity is a mean over directions, and the single index and the reflectance follow from the mean electronic permittivity. The principal indices are listed lowest first, and the birefringence is their spread.", "Tensors have x along a and y in the plane of a and b, and a Born tensor is that of the atom at its site's listed position, with a row for each direction of the field.", "The listed frequencies are harmonic, at Γ and transverse, with each degenerate set given once. Stability away from Γ wasn't calculated.", "The values leave out spin–orbit coupling.", "The remaining notes are on the crystal's structure and ground state.", "The gap in r²SCAN is typically 20 to 30% too narrow, by our tests."], "values": {"static_permittivity": 15.4, "electronic_permittivity": 3.75, "ionic_permittivity": 11.7, "refractive_index": 1.94, "principal_refractive_indices": [1.87, 1.969, 1.969], "birefringence": 0.1, "reflectance_below_the_gap": 0.102, "electronic_polarisability_Å3_per_formula_unit": 14.5, "static_permittivity_tensor": [[15.8, 0, 0], [0, 15.8, 0], [0, 0, 14.7]], "electronic_permittivity_tensor": [[3.88, 0, 0], [0, 3.88, 0], [0, 0, 3.5]], "born_charges_e": [{"site": "La", "mean": 4.47, "tensor": [[4.21, -0.17, 0], [0.17, 4.21, 0], [0, 0, 4.99]]}, {"site": "Sc", "mean": 3.63, "tensor": [[4.17, 0, 0], [0, 4.17, 0], [0, 0, 2.55]]}, {"site": "Te", "mean": 5.12, "tensor": [[5.51, 0, 0], [0, 5.51, 0], [0, 0, 4.34]]}, {"site": "O", "mean": -2.2, "tensor": [[-2.35, -0.22, 0.33], [-0.19, -2.28, -0.75], [0.32, -0.79, -1.98]]}], "infrared_active_frequencies_cm-1": [98, 108, 125, 181, 187, 248, 313, 350, 405, 472, 475, 547, 598, 626], "permittivity_that_each_adds": [0.06, 2.26, 3.85, 0.2, 0.05, 0.41, 1.25, 0.21, 1.32, 0.58, 0.83, 0.13, 0.27, 0.24], "other_optical_frequencies_cm-1": [91, 122, 169, 177, 220, 285, 304, 326, 337, 352, 418, 480, 526, 566, 583, 587, 637, 700, 701, 720], "highest_polar_longitudinal_frequency_cm-1": 726}, "structure": {"cell": {"a": 5.348, "c": 10.247}, "sites": [["La", "2b", 0, 0, 0], ["Sc", "2c", "1/3", "2/3", 0.25], ["Te", "2d", "2/3", "1/3", 0.25], ["O", "12i", 0.0249, 0.3809, 0.6437]], "relaxed_in": "r²SCAN", "starting_structure": "a calculated one from the Alexandria database"}, "ground_state": {"method": "r²SCAN", "program": "dft", "energy_above_hull_meV_per_atom": 7, "magnetic_order": "none"}, "notes_on_the_results": {"notes": ["Of the 11.7 that the ions add to the mean permittivity, 3.85 comes from the vibration at 125 cm⁻¹ (kinetic energy 64% La, 17% O and 15% Te), 2.26 from that at 108 cm⁻¹ (43% La, 40% O and 16% Te) and 1.32 from that at 405 cm⁻¹ (86% O and 14% Te). The polar vibrations' mean frequency, weighted by what each adds and taken over inverse squares, is 155 cm⁻¹.", "The lowest optical vibration's kinetic energy is 48% Te, 36% O and 16% Sc, and the highest one's 80% O and 14% Te.", "The structure's symmetry forbids piezoelectricity."]}, "run_times": {"this_property": ["r²SCAN DFPT Γ-point phonons, permittivity and Born charges with their ground state (18 atoms, 48 k-points, further k-points of its own for the field's response): 35 s on 16 vCPUs (AMD EPYC)."]}}